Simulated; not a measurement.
{"material": "amorphous SiO₂/largely crystalline HfO₂ with an oxide layer of 50% Ce and 50% Te", "family": "dipole layers between amorphous silica and largely crystalline hafnia", "design": {"dopant": "Ce", "codopant": "Te", "share": 50}, "added_cations_1e14_per_cm2": {"Ce": 3.63, "Te": 3.63}, "method": "Learned potentials made this structure. NEP89 quenched the two films, and PET-MAD relaxed them, and then, with every mass set to 25 u, melted the middle of the stack at 5000 K, held it at 3200 K for 4.5 ps, cooled it to 1400 K in 9 ps and then to 100 K, and relaxed it. r²SCAN at 500 eV (PAW, Γ point, dipole correction) then relaxed it for up to 12 steps, towards 0.12 eV/Å. Atoms tagged 0 stayed where the potentials put them, and those tagged 2 moved as one body. The undoped stacks' and crystalline oxides' values were calculated beforehand in the DFT code, with the same PAW files. A threshold shift is the vacuum step of a blank, which is the same stack with a layer of HfO₂, less this stack's.", "check_against_measurements": "This method missed its check: for six elements, differences between mean shifts were 0.32 V off, where 0.25 was allowed and predicting no change gives 0.44. That supports a large change's direction, and not its size. The other quantities are unchecked. No measured shift was compared for Ce. No measured shift was compared for Te.", "limits": "There is no silicon channel, gate metal or fixed charge, and the layer was put at the interface by hand. The potentials have no explicit long-range electrostatics. PET-MAD's energies favour large dipoles more than r²SCAN's do, so it probably exaggerates differences between layers. The slab's free faces can set its gap. The melt's height is fixed by an assumed volume for each oxide, which the added thickness mostly repeats.", "note": "This is one small glass. Its step scatters from glass to glass by 0.6 to 1.2 V, depending on the layer, so only the mean of many is a prediction. A state's shares are as the DFT code divides it among the atoms, and another division would give other shares.", "zero_of_the_shifts": "The blank only adds HfO₂ to HfO₂, which should shift nothing, yet its vacuum step lies 0.26 ± 0.05 V from that of the stack with no layer, for an unknown cause. So the zero of these shifts is unsure by about that much, and those from the blank were mostly more negative than the measured ones.", "threshold_shift_of_all_cells_V": {"mean": -0.607, "standard_error": 0.07, "cells": 121, "mean_from_the_stack_with_no_layer": -0.352}, "r2SCAN": {"vacuum_step_hafnia_less_silica_eV": -1.12, "slab_gap_eV": 1.45, "highest_filled_state_shares": {"Si": 0.0, "O": 0.78, "Hf": 0.03, "Ce": 0.03, "Te": 0.15}, "lowest_empty_state_shares": {"Si": 0.0, "O": 0.04, "Hf": 0.0, "Ce": 0.96, "Te": 0.0}, "threshold_shift_V": 0.159, "largest_force_left_eV_per_angstrom": 0.101, "dopants": {"Ce": {"effective_coordination_number": 5.43, "oxygen_bond_angstrom": 2.258, "share_of_its_oxygens_on_Si": 0.15, "share_of_its_oxygens_on_Hf": 0.6}, "Te": {"effective_coordination_number": 3.33, "oxygen_bond_angstrom": 1.913, "share_of_its_oxygens_on_Si": 0.0, "share_of_its_oxygens_on_Hf": 0.64}}, "Si_O_Si_bridges": 47, "oxygens_on_one_Si": 3, "O_O_bonds": 0}, "structure_from_the_learned_potentials": {"cell_angstrom": [10.5, 10.5, 30.0], "elements": "Si O Si O O Si Si O Si O O O O Si O Si O O O O Si O Si O O Si Si Si O O O O Si O O Si O O O Si O O O Si O Si O O O O O O O Si Si O O O O O O O Si Si Si O Si O O Si O O Hf Hf Hf Hf Hf O O O Hf Hf O Hf Hf O O O O O O Hf O O O O O O Hf Hf O Hf O O O O O O Hf O O O Hf O Hf O Hf Hf O O O O O Hf O Hf O O O O O Hf Hf O Hf Hf O O O O O O O O O Ce O O Te Ce O Te Te O Ce Te O O O O O O O O O Ce O O", "tags": "111100101001000000000101111000010101001010100010101100110001111111110011222122222111221121121212111112121112121222121121221212121221122121112122111111111111111111111111", "positions_angstrom": [[7.091, 4.771, 9.3], [4.341, 0.703, 14.02], [1.292, 0.745, 11.77], [1.225, 9.724, 12.419], [0.617, 8.298, 5.906], [5.634, 7.336, 8.587], [4.762, 3.191, 10.893], [6.863, 6.361, 9.036], [10.366, 8.908, 11.971], [8.092, 10.269, 7.982], [0.619, 5.64, 6.042], [5.086, 8.106, 9.884], [3.835, 1.949, 5.416], [0.667, 4.243, 6.872], [4.625, 6.351, 7.761], [8.202, 0.136, 6.388], [4.425, 3.103, 7.657], [7.179, 9.641, 5.576], [0.771, 4.534, 8.47], [8.822, 2.155, 8.616], [4.677, 1.736, 8.496], [5.853, 3.951, 9.972], [8.435, 2.931, 7.25], [2.568, 8.811, 9.845], [5.181, 2.069, 12.001], [3.097, 5.724, 11.441], [4.142, 0.878, 12.453], [1.352, 7.004, 6.502], [7.817, 1.752, 6.265], [5.42, 7.312, 5.414], [9.778, 3.491, 6.55], [10.463, 8.878, 10.341], [3.579, 0.453, 6.059], [8.338, 2.606, 11.634], [2.006, 3.444, 6.439], [3.861, 8.586, 10.81], [9.753, 10.49, 5.908], [1.272, 7.04, 8.135], [2.687, 5.666, 9.881], [5.799, 8.831, 5.981], [4.235, 9.953, 11.617], [2.869, 7.014, 5.953], [2.614, 1.48, 12.31], [7.788, 0.97, 9.031], [6.238, 1.427, 8.82], [0.658, 9.84, 6.404], [8.119, 4.861, 10.567], [2.009, 0.063, 5.849], [9.837, 4.767, 12.511], [0.725, 9.852, 8.013], [8.135, 0.484, 10.553], [9.107, 9.778, 12.511], [3.978, 0.544, 7.637], [3.627, 3.347, 6.262], [0.263, 5.972, 12.018], [1.388, 0.594, 10.158], [5.976, 8.555, 7.574], [4.214, 4.76, 5.663], [7.401, 4.099, 7.773], [1.799, 5.586, 12.418], [10.355, 7.423, 12.624], [3.939, 2.186, 9.881], [8.384, 4.14, 12.022], [1.223, 5.865, 9.232], [8.783, 1.053, 12.028], [4.023, 4.422, 11.691], [1.175, 9.617, 9.529], [7.548, 4.284, 13.421], [4.566, 9.791, 5.498], [4.319, 6.324, 6.158], [10.417, 1.461, 12.146], [0.187, 6.141, 10.414], [6.83, 4.339, 23.054], [9.418, 2.586, 24.152], [4.167, 9.588, 24.145], [10.376, 0.688, 17.498], [9.42, 9.586, 24.15], [8.271, 0.839, 24.578], [5.421, 6.087, 22.569], [2.7, 6.088, 22.765], [1.584, 4.339, 23.056], [5.191, 6.061, 20.479], [3.74, 8.851, 17.201], [0.171, 2.382, 20.34], [9.417, 6.085, 24.152], [5.462, 4.342, 24.529], [9.03, 5.933, 19.333], [1.079, 4.332, 20.712], [0.211, 7.841, 24.518], [1.206, 6.246, 18.66], [3.592, 2.468, 19.363], [1.584, 7.839, 23.049], [6.273, 10.139, 15.958], [8.27, 4.339, 24.58], [4.12, 5.815, 18.399], [0.21, 4.334, 24.526], [9.766, 6.801, 16.024], [2.237, 6.783, 15.762], [0.184, 6.295, 20.436], [2.91, 0.771, 18.523], [6.28, 0.906, 20.883], [6.833, 7.834, 23.05], [7.75, 7.882, 14.364], [2.697, 2.591, 22.768], [6.261, 2.905, 18.704], [2.323, 0.767, 16.245], [3.784, 10.422, 19.998], [0.172, 2.581, 22.57], [5.271, 2.723, 20.468], [7.952, 6.085, 22.758], [4.4, 7.798, 19.864], [5.418, 2.597, 22.569], [6.834, 0.839, 23.05], [2.697, 9.59, 22.757], [0.208, 9.51, 20.311], [5.46, 0.84, 24.517], [4.259, 10.123, 15.669], [5.424, 9.524, 20.477], [8.271, 7.832, 24.578], [9.011, 3.236, 19.86], [7.946, 2.59, 22.764], [3.02, 7.842, 24.576], [1.252, 0.742, 20.977], [4.168, 2.59, 24.155], [9.36, 8.0, 20.813], [1.581, 0.838, 23.051], [8.248, 4.21, 16.977], [3.02, 0.837, 24.576], [0.102, 2.283, 15.925], [0.169, 9.59, 22.565], [5.461, 7.839, 24.521], [5.136, 7.574, 17.836], [8.015, 7.737, 19.29], [3.02, 4.342, 24.586], [4.169, 6.089, 24.154], [7.741, 4.352, 18.929], [5.42, 9.584, 22.562], [1.331, 9.899, 18.466], [4.003, 4.481, 20.678], [6.59, 4.343, 20.876], [0.176, 6.084, 22.572], [9.714, 8.62, 18.474], [0.211, 0.834, 24.524], [7.943, 9.586, 22.768], [10.371, 9.701, 16.025], [8.426, 9.83, 14.914], [6.694, 7.795, 20.995], [4.551, 0.974, 17.305], [6.513, 1.108, 17.44], [8.21, 3.036, 15.174], [2.595, 3.656, 16.586], [3.778, 6.712, 14.704], [1.909, 2.442, 15.369], [8.202, 1.166, 13.661], [2.656, 4.444, 18.775], [7.939, 6.494, 15.657], [6.425, 9.079, 18.764], [6.399, 2.354, 15.996], [3.948, 8.549, 14.405], [9.667, 0.651, 19.431], [7.375, 7.609, 17.085], [3.653, 7.236, 11.757], [5.16, 6.615, 15.984], [1.403, 7.877, 20.898], [6.539, 6.174, 18.949], [0.842, 7.876, 17.114], [1.148, 2.121, 18.525], [8.539, 0.989, 16.595]]}, "structure_after_r2SCAN": {"cell_angstrom": [10.5, 10.5, 30.0], "elements": "Si O Si O O Si Si O Si O O O O Si O Si O O O O Si O Si O O Si Si Si O O O O Si O O Si O O O Si O O O Si O Si O O O O O O O Si Si O O O O O O O Si Si Si O Si O O Si O O Hf Hf Hf Hf Hf O O O Hf Hf O Hf Hf O O O O O O Hf O O O O O O Hf Hf O Hf O O O O O O Hf O O O Hf O Hf O Hf Hf O O O O O Hf O Hf O O O O O Hf Hf O Hf Hf O O O O O O O O O Ce O O Te Ce O Te Te O Ce Te O O O O O O O O O Ce O O", "tags": "111100101001000000000101111000010101001010100010101100110001111111110011222122222111221121121212111112121112121222121121221212121221122121112122111111111111111111111111", "positions_angstrom": [[7.091, 4.771, 9.287], [4.168, 0.672, 13.982], [1.236, 0.752, 11.762], [1.208, 9.729, 12.413], [0.617, 8.298, 5.906], [5.634, 7.336, 8.587], [4.768, 3.189, 10.89], [6.863, 6.361, 9.036], [10.36, 8.886, 11.975], [8.092, 10.269, 7.982], [0.619, 5.64, 6.042], [5.071, 8.105, 9.875], [3.835, 1.949, 5.416], [0.667, 4.243, 6.872], [4.625, 6.351, 7.761], [8.202, 0.136, 6.388], [4.425, 3.103, 7.657], [7.179, 9.641, 5.576], [0.771, 4.534, 8.47], [8.822, 2.155, 8.616], [4.677, 1.736, 8.496], [5.869, 3.944, 9.978], [8.435, 2.931, 7.25], [2.553, 8.841, 9.831], [5.155, 2.065, 12.013], [3.092, 5.714, 11.406], [4.078, 0.887, 12.411], [1.352, 7.004, 6.502], [7.817, 1.752, 6.265], [5.42, 7.312, 5.414], [9.778, 3.491, 6.55], [10.454, 8.852, 10.348], [3.579, 0.453, 6.059], [8.356, 2.592, 11.602], [2.006, 3.444, 6.439], [3.841, 8.591, 10.789], [9.753, 10.49, 5.908], [1.272, 7.04, 8.135], [2.688, 5.65, 9.853], [5.799, 8.831, 5.981], [4.218, 9.962, 11.586], [2.869, 7.014, 5.953], [2.567, 1.52, 12.222], [7.788, 0.97, 9.031], [6.238, 1.427, 8.82], [0.658, 9.84, 6.404], [8.149, 4.846, 10.521], [2.009, 0.063, 5.849], [9.826, 4.753, 12.49], [0.725, 9.852, 8.013], [8.117, 0.458, 10.543], [9.08, 9.731, 12.502], [3.978, 0.544, 7.637], [3.627, 3.347, 6.262], [0.255, 5.959, 12.006], [1.285, 0.606, 10.154], [5.976, 8.555, 7.574], [4.214, 4.76, 5.663], [7.401, 4.099, 7.773], [1.79, 5.545, 12.378], [10.376, 7.407, 12.636], [3.943, 2.186, 9.88], [8.388, 4.128, 11.972], [1.219, 5.864, 9.224], [8.738, 1.023, 12.005], [4.031, 4.428, 11.675], [1.144, 9.617, 9.532], [7.508, 4.276, 13.338], [4.566, 9.791, 5.498], [4.319, 6.324, 6.158], [10.366, 1.432, 12.224], [0.188, 6.149, 10.407], [6.54, 4.148, 22.89], [9.127, 2.395, 23.989], [3.877, 9.397, 23.982], [10.157, 0.557, 17.333], [9.129, 9.394, 23.986], [7.98, 0.648, 24.414], [5.131, 5.896, 22.406], [2.409, 5.897, 22.601], [1.293, 4.148, 22.893], [4.919, 5.874, 20.312], [3.499, 8.698, 17.067], [-0.105, 2.198, 20.19], [9.126, 5.894, 23.988], [5.171, 4.15, 24.365], [8.738, 5.714, 19.254], [0.793, 4.135, 20.541], [-0.08, 7.65, 24.355], [0.925, 6.011, 18.494], [3.319, 2.271, 19.233], [1.293, 7.648, 22.885], [6.047, 9.976, 15.815], [7.979, 4.148, 24.417], [3.85, 5.661, 18.237], [-0.08, 4.143, 24.363], [9.559, 6.623, 15.774], [2.026, 6.575, 15.631], [-0.084, 6.106, 20.28], [2.658, 0.585, 18.402], [6.008, 0.724, 20.709], [6.542, 7.643, 22.887], [7.521, 7.758, 14.211], [2.406, 2.4, 22.605], [5.98, 2.718, 18.532], [2.087, 0.601, 16.083], [3.516, 10.212, 19.853], [-0.118, 2.39, 22.407], [4.998, 2.53, 20.315], [7.661, 5.894, 22.595], [4.136, 7.619, 19.712], [5.128, 2.406, 22.405], [6.544, 0.648, 22.887], [2.406, 9.398, 22.593], [-0.055, 9.316, 20.158], [5.169, 0.649, 24.354], [4.025, 9.981, 15.548], [5.166, 9.335, 20.326], [7.98, 7.64, 24.414], [8.714, 2.986, 19.682], [7.656, 2.399, 22.6], [2.73, 7.651, 24.412], [0.979, 0.551, 20.8], [3.877, 2.399, 23.991], [9.073, 7.834, 20.678], [1.291, 0.647, 22.887], [8.036, 4.033, 16.853], [2.73, 0.646, 24.412], [-0.097, 2.149, 15.757], [-0.121, 9.399, 22.401], [5.171, 7.648, 24.358], [4.886, 7.408, 17.694], [7.753, 7.53, 19.147], [2.729, 4.151, 24.422], [3.878, 5.898, 23.991], [7.47, 4.159, 18.791], [5.129, 9.393, 22.398], [1.065, 9.733, 18.28], [3.723, 4.301, 20.5], [6.314, 4.156, 20.706], [-0.114, 5.893, 22.408], [9.548, 8.285, 18.358], [-0.08, 0.643, 24.361], [7.653, 9.395, 22.605], [10.085, 9.526, 15.909], [8.188, 9.698, 14.801], [6.419, 7.588, 20.832], [4.329, 0.803, 17.204], [6.272, 0.976, 17.297], [8.02, 2.898, 15.052], [2.419, 3.438, 16.429], [3.554, 6.588, 14.575], [1.706, 2.275, 15.196], [8.008, 1.085, 13.552], [2.388, 4.257, 18.606], [7.721, 6.373, 15.493], [6.181, 8.894, 18.622], [6.188, 2.199, 15.856], [3.665, 8.427, 14.299], [9.41, 0.435, 19.228], [7.204, 7.468, 16.937], [3.615, 7.235, 11.719], [4.942, 6.504, 15.826], [1.13, 7.69, 20.713], [6.274, 5.988, 18.766], [0.62, 7.687, 16.976], [0.892, 1.967, 18.382], [8.32, 0.856, 16.44]]}, "run_times": ["melt and quench of 2 cells with the learned potential PET-MAD, 64 runs (168 atoms): 3,313 to 7,117 s each on 4 vCPUs (AMD EPYC).", "r²SCAN relaxation, 127 runs (168 atoms): 425 to 18,325 s each on 16 vCPUs (AMD EPYC, Intel Xeon).", "HSE06 single point, 4 runs (168 atoms): 764 to 3,109 s each on 16 vCPUs (AMD EPYC, Intel Xeon)."]}